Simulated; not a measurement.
{"formula": "C20H10F8O4", "space_group": "P-1", "property": "spin–orbit splittings at the band edges", "method": {"name": "r²SCAN with spin–orbit coupling", "program": "dft", "known_error": "In our tests on 11 semiconductors with no atom heavier than tellurium, r²SCAN's split-off energies were typically 5% under the measured ones (in Carrier and Wei, arXiv:cond-mat/0403409), while its gaps are usually too narrow, and its spin splittings have had only one test against measurement (Sakano et al., arXiv:1205.3005)."}, "notes": ["The bands, and so the gap, were made self-consistent with spin–orbit coupling, with no atom moved.", "The crystal has an inversion, which with time reversal keeps every level twofold, so no band's spins are split.", "Coordinates of k are in the reciprocal axes of the conventional cell.", "The remaining notes are on the crystal's structure and ground state.", "In a crystal of molecules, the gap in r²SCAN+rVV10 was typically 35 to 45% narrower than by G₀W₀ in our tests."], "caution": "The crystal's structure or ground state is in some doubt; see the notes after the results.", "values": {"r²SCAN_gap_without_the_coupling_eV": 2.46, "r²SCAN_gap_with_the_coupling_eV": 2.46, "valence_top_at": "near k = (0.5, 0, −0.17)", "conduction_bottom_at": "zone-boundary point k = (0, 0, 0.5)", "valence_spin_splitting_meV": 0, "valence_spin_splitting_coefficient_α_eV_Å": 0, "conduction_spin_splitting_meV": 0, "conduction_spin_splitting_coefficient_α_eV_Å": 0}, "structure": {"cell": {"a": 4.45, "b": 5.555, "c": 17.761, "alpha": 93.5, "beta": 95.01, "gamma": 102.27}, "sites": [["C", "2i", 0.0621, 0.1125, 0.4837], ["C", "2i", 0.2707, 0.1261, 0.4327], ["C", "2i", 0.303, 0.5344, 0.1128], ["C", "2i", 0.2879, 0.4526, 0.6892], ["C", "2i", 0.3092, 0.7125, 0.8106], ["C", "2i", 0.3893, 0.3608, 0.4014], ["C", "2i", 0.3872, 0.3383, 0.0748], ["C", "2i", 0.4078, 0.6044, 0.1885], ["C", "2i", 0.3966, 0.5179, 0.7715], ["C", "2i", 0.4159, 0.7831, 0.8859], ["H", "2i", 0.0164, 0.7228, 0.4983], ["H", "2i", 0.0371, 0.4177, 0.6792], ["H", "2i", 0.3023, 0.2821, 0.0161], ["H", "2i", 0.3558, 0.9661, 0.414], ["H", "2i", 0.3668, 0.2921, 0.6673], ["O", "2i", 0.3143, 0.5549, 0.4169], ["O", "2i", 0.4047, 0.6642, 0.6483], ["F", "2i", 0.1166, 0.6606, 0.0767], ["F", "2i", 0.1188, 0.8352, 0.7747], ["F", "2i", 0.3123, 0.7919, 0.223], ["F", "2i", 0.3208, 0.9702, 0.9207]], "relaxed_in": "r²SCAN+rVV10", "starting_structure": "a measured one from the Crystallography Open Database"}, "ground_state": {"method": "r²SCAN+rVV10", "program": "dft", "energy_above_hull_meV_per_atom": 333, "magnetic_order": "none"}, "notes_on_the_results": {"notes": ["Without the coupling, neither edge is a threefold level that lies clear of the other bands, so no split-off energy is given.", "The remaining notes are on the crystal's structure and ground state.", "Its volume ends 10% smaller and its cell's a ends 13% shorter than in the measured structure from which it began. The calculation leaves out thermal and zero-point expansion."]}, "run_times": {"this_property": ["r²SCAN single point, 2 runs (42 atoms): 6 s (24 k-points) and 21 s (98 k-points) on 16 vCPUs.", "r²SCAN single point with band energies, 3 runs (42 atoms, 24 k-points): from 12 s (bands at 29 k-points) to 28 s (bands at 95 k-points) on 16 vCPUs (Intel Xeon), summing to 56 s.", "r²SCAN+SOC single point with band energies (42 atoms, 24 k-points, with a search for the band edges over many further k-points): 25 s on 16 vCPUs (Intel Xeon).", "Together these used 29 vCPU-minutes."]}}